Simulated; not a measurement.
{"formula": "Li2Mg3PuO6", "space_group": "C2/m", "property": "effective masses", "method": {"name": "r²SCAN without spin–orbit coupling or phonons, as the bare bands' conductivity masses, averaged over each edge's carriers at 300 K", "program": "The DFT code and BoltzTraP2 26.3.1"}, "notes": ["A carrier's mass is the harmonic mean over directions.", "The distance to the next band is the least at one k-point, among the states within 0.1 eV of the edge.", "A density-of-states mass is that of one band with both spins which would hold as many carriers.", "The moments are held in their order, which a real crystal may have lost at 300 K. Another order, even of nearly the same energy, can halve or double a heavy mass.", "In reality an actinide's 5f bands are much changed by spin–orbit coupling and by correlation, which are left out, so the figures for any edge that is made of them are only a rough guide.", "Coordinates of k are in the reciprocal axes of the conventional cell.", "The remaining notes are on the crystal's structure and ground state.", "A partly filled 5f shell has several states in r²SCAN, and a calculation can end in one that is up to 0.1 eV per atom above the lowest, with another gap and another ranking of the magnetic orders.", "r²SCAN puts the filled 5f levels of plutonium too high and the empty ones too low, so the real gap may be much wider than r²SCAN's, as it was by 1.5 to 2 eV in our tests of three dioxides.", "r²SCAN can choose the wrong magnetic order, or give one to a crystal that really has none."], "caution": "Some of these results are doubtful; see the notes after them.", "structure": {"cell": {"a": 5.274, "b": 9.161, "c": 5.378, "beta": 108.41}, "sites": [["Li", "4g", 0, 0.1654, 0], ["Mg", "2c", 0, 0, 0.5], ["Mg", "4h", 0, 0.3249, 0.5], ["Pu", "2b", 0, 0.5, 0], ["O", "4i", 0.2592, 0, 0.2679], ["O", "8j", 0.2433, 0.1653, 0.7314]], "relaxed_in": "r²SCAN", "starting_structure": "a calculated one from the Alexandria database"}, "values": {"electron_mass_mₑ": 13, "electron_masses_by_direction_mₑ": {"at 14° from the normal to the ab plane": 6.6, "at 14° from a": 23, "along b": 25}, "electron_density_of_states_mass_mₑ": 9.8, "effective_density_of_conduction_states_at_300_K_per_cm3": 7.7e+20, "conduction_bottom_at": "zone-boundary point k = (0, 0, 0.5)", "distance_to_the_next_conduction_band_of_its_spin_eV": 0.53, "distance_to_the_conduction_bottom_of_the_other_spin_eV": 1.05, "hole_mass_mₑ": 9.6, "hole_masses_by_direction_mₑ": {"at 19° from the normal to the ab plane": 5.1, "along b": 14, "at 19° from a": 24}, "hole_density_of_states_mass_mₑ": 5.9, "effective_density_of_valence_states_at_300_K_per_cm3": 3.6e+20, "valence_top_at": "Γ", "distance_to_the_next_valence_band_of_its_spin_eV": 0.1, "distance_to_the_valence_top_of_the_other_spin_eV": 1.89}, "ground_state": {"method": "r²SCAN", "program": "dft", "energy_above_hull_meV_per_atom": 62, "magnetic_order": "ferromagnetic", "kind_of_order_is_decided_in_this_method": false}, "notes_on_the_results": {"notes": ["HSE06 puts the valence top at zone-boundary point k = (0, 1, 0.5), so the holes' masses may differ from these.", "The gap of these bands, 1.17 eV, is well under HSE06's, 3.55, so their edges may be other states than the real ones, or have other shapes.", "The remaining notes are on the crystal's structure and ground state.", "The ground state's moments on plutonium are the spins alone, without the orbital moments that spin–orbit coupling brings. The real moments on plutonium, and their order, may be quite different, or they may vanish.", "The magnetic order is undecided, since the lowest states are too close to rank with confidence.", "The gap depends on the order: in r²SCAN and on the same k-points, another state, with opposed spins and no net moment, has a gap that is 0.06 eV wider."], "on_the_method": {"known_error": "We have no test on magnets or on bands as narrow as its electrons' and holes', whose masses depend strongly on the functional, and whose real carriers often hop as small polarons."}}, "run_times": {"this_property": ["r²SCAN single point with band energies, 5 runs (12 atoms, 288 k-points, spin-polarised): from 33 s (bands at 150 k-points) to 45 s (bands at 320 k-points) on 16 vCPUs (Intel Xeon), summing to 3.3 min.", "BoltzTraP2, band interpolation and Boltzmann transport (12 atoms, 4 bands, 298 irreducible k-points): 5 s on 4 vCPUs (AMD EPYC).", "Together these used 54 vCPU-minutes."]}}